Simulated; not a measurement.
{"material": "amorphous Nb₂Si₂O₉ on InGaSb₂", "family": "amorphous insulators on silicon, germanium and other cubic channels", "design": {"channel": "InGaSb2", "host": "Si", "guest": "Nb", "share": 0.5, "nitrogen": 0}, "what": "one cell of amorphous Nb₂Si₂O₉", "formula": "Nb16O72Si16", "method": "Quenched from the melt with the learned potential PET-MAD, which also gave the vibrations, and relaxed with its cell in r²SCAN (our DFT code). The gap with vibrations is from one snapshot, so its difference from the gap at rest is noisy. A gap is at Γ. It passes over one filled level for every 20 anions, and up to as many empty ones that are spread over fewer than ten atoms. The number of empty levels that are passed over is 0 in r²SCAN, 0 in HSE06, and in dielectric-dependent PBE0 0 at rest and 2 in the snapshot. So those four gaps may not all end on the same level. With no empty level passed over in each, and the same filled ones, the gaps would be 3.77, 4.84, 6.47 and 5.85 eV. Our DFT code is version 0.2.0, and VASP is version 6.6.1, in our patched build r10. PET-MAD gives forces in two ways, as the gradient of its energy and by a quicker direct prediction, which needn't agree with it. This cell was quenched with the gradient, and the glasses in the method's own check against measurements with the direct forces. The optical permittivity is from r²SCAN in VASP.", "check_against_measurements": {"summary": "This method failed its check, against internal photoemission from one group on 12 channels and photoemission from seven groups on silicon. Between channels, a change in the insulator's conduction edge over the channel's valence edge was 0.68 eV off (root mean square), where 0.5 was allowed and predicting no change gives 0.70. A change of insulator was 0.69 eV off for electrons, against 0.64, and 0.87 for holes, against 0.92. Without silica, both were about twice as far off as predicting no change. Against internal photoemission, the conduction edges of insulators other than silica lay 0.5 eV too low on silicon, on average, and 0.5 eV too high on germanium. Barriers for holes were 0.7 eV too high on average, and Al₂O₃'s and HfO₂'s on silicon 0.9 to 2.3 eV too high. Nine of the alloy channels weren't compared, SiGe among them. The channel's gap, which the barrier for electrons subtracts, is unchecked, as are the density, the permittivity and the bonds.", "properties": {}}, "caveats": ["By our own rule, a cell is partly crystallised if its cations' strongest Bragg peak is over half a perfect crystal's. Glassy ones have 0.15 to 0.4 of it, and some lie between.", "The hybrid's gaps of these glasses can miss those of real films by about 2 eV either way. Silica's is 9.9 eV against a measured 8.9 (Afanas'ev and Stesmans, 2000)."], "quench_ps": 13.8, "partly_crystallised": false, "density_g_cm3": 2.964, "optical_permittivity_zz": 2.932, "gap_ev": {"r2scan": 3.775, "hse06": 4.838, "dielectric_dependent_pbe0": 6.471, "dielectric_dependent_pbe0_with_vibrations": 6.08}, "cations": {"Nb": {"anions_around": 5.062, "median_bond_angstrom": 1.923}, "Si": {"anions_around": 4.0, "median_bond_angstrom": 1.619}}, "largest_force_left_ev_angstrom": 0.047, "structure_from_learned_potential": {"lattice_angstrom": [[12.068, 0.0, 0.0], [0.0, 12.068, 0.0], [0.0, 0.0, 12.068]], "sites_fractional": [["O", 0.1166, 0.9503, 0.3292], ["Nb", 0.3705, 0.2248, 0.2453], ["Si", 0.509, 0.8471, 0.5373], ["O", 0.8931, 0.8949, 0.7135], ["Nb", 0.5757, 0.9896, 0.8881], ["O", 0.3932, 0.332, 0.7622], ["O", 0.8613, 0.3189, 0.1958], ["Nb", 0.8119, 0.9201, 0.2356], ["O", 0.0812, 0.1322, 0.763], ["O", 0.7885, 0.4706, 0.8096], ["Si", 0.2641, 0.0835, 0.0235], ["O", 0.3557, 0.554, 0.3811], ["O", 0.9167, 0.8654, 0.9235], ["O", 0.8174, 0.0738, 0.2222], ["O", 0.8774, 0.828, 0.1299], ["Si", 0.0388, 0.6129, 0.8144], ["O", 0.3765, 0.36, 0.3236], ["O", 0.0023, 0.4849, 0.8233], ["Si", 0.7997, 0.1888, 0.5647], ["O", 0.5162, 0.1809, 0.2236], ["O", 0.0559, 0.7103, 0.3308], ["Nb", 0.5327, 0.1658, 0.0568], ["O", 0.0336, 0.6721, 0.9371], ["O", 0.8844, 0.3956, 0.9871], ["O", 0.7912, 0.6709, 0.9173], ["O", 0.2973, 0.1074, 0.3286], ["O", 0.4767, 0.444, 0.9326], ["O", 0.7752, 0.32, 0.5863], ["O", 0.9597, 0.6825, 0.733], ["O", 0.1421, 0.4384, 0.423], ["Si", 0.8959, 0.7731, 0.6571], ["Si", 0.2694, 0.836, 0.5998], ["Si", 0.5701, 0.4302, 0.0268], ["O", 0.9032, 0.5947, 0.1005], ["O", 0.6351, 0.6196, 0.7777], ["O", 0.3128, 0.1344, 0.7], ["O", 0.8962, 0.8914, 0.3555], ["Si", 0.6555, 0.6652, 0.6516], ["O", 0.7285, 0.4117, 0.3779], ["Nb", 0.5711, 0.7431, 0.2878], ["O", 0.5017, 0.1608, 0.572], ["O", 0.9279, 0.4982, 0.4873], ["O", 0.3868, 0.8921, 0.5691], ["O", 0.7058, 0.1149, 0.6237], ["O", 0.803, 0.1629, 0.4327], ["Si", 0.2733, 0.6025, 0.7025], ["Nb", 0.9436, 0.4458, 0.1282], ["O", 0.9141, 0.1567, 0.6281], ["O", 0.6111, 0.3021, 0.0306], ["Si", 0.8534, 0.9426, 0.8332], ["Nb", 0.1601, 0.0762, 0.2568], ["O", 0.1848, 0.8189, 0.4997], ["Si", 0.8987, 0.4055, 0.8554], ["Si", 0.5837, 0.0616, 0.6155], ["O", 0.5307, 0.4653, 0.1509], ["Nb", 0.2941, 0.4404, 0.4711], ["O", 0.9891, 0.481, 0.2754], ["O", 0.1751, 0.0261, 0.1097], ["Si", 0.9491, 0.1629, 0.7575], ["O", 0.2835, 0.4923, 0.1478], ["O", 0.5556, 0.7475, 0.6149], ["O", 0.209, 0.24, 0.1936], ["O", 0.0852, 0.4045, 0.0812], ["O", 0.8888, 0.0726, 0.8355], ["Si", 0.3765, 0.4343, 0.8476], ["Nb", 0.4033, 0.5156, 0.2309], ["O", 0.665, 0.8653, 0.2387], ["O", 0.7691, 0.7347, 0.6445], ["Nb", 0.396, 0.2682, 0.6175], ["O", 0.2529, 0.5223, 0.5968], ["O", 0.3827, 0.305, 0.0991], ["Si", 0.7154, 0.5664, 0.8709], ["Nb", 0.0468, 0.8228, 0.4148], ["O", 0.2716, 0.2816, 0.5283], ["Nb", 0.2141, 0.0518, 0.768], ["Nb", 0.2311, 0.3423, 0.0574], ["Nb", 0.7736, 0.4552, 0.5049], ["O", 0.4975, 0.879, 0.9285], ["O", 0.4378, 0.3995, 0.5481], ["O", 0.6305, 0.0521, 0.0415], ["O", 0.499, 0.8007, 0.4116], ["Nb", 0.904, 0.7277, 0.0049], ["O", 0.5431, 0.0149, 0.7326], ["O", 0.5881, 0.9556, 0.5321], ["Si", 0.0101, 0.4349, 0.3991], ["O", 0.7232, 0.9331, 0.8567], ["O", 0.4549, 0.6658, 0.2101], ["O", 0.485, 0.1305, 0.9143], ["O", 0.2157, 0.2028, 0.9798], ["Nb", 0.8833, 0.2089, 0.3019], ["O", 0.662, 0.6452, 0.3346], ["O", 0.9579, 0.7817, 0.5405], ["O", 0.2652, 0.4142, 0.9215], ["O", 0.02, 0.1433, 0.2725], ["O", 0.3757, 0.0939, 0.0967], ["O", 0.3063, 0.7229, 0.6593], ["O", 0.2631, 0.0097, 0.9106], ["O", 0.1637, 0.6158, 0.7748], ["O", 0.207, 0.9189, 0.6892], ["O", 0.672, 0.5591, 0.5703], ["O", 0.9212, 0.2857, 0.8014], ["O", 0.963, 0.308, 0.3993], ["O", 0.3686, 0.5488, 0.7786], ["O", 0.6632, 0.5173, 0.9836]]}, "structure_after_r2scan": {"lattice_angstrom": [[11.889, 0.184, -0.226], [0.184, 11.707, 0.387], [-0.226, 0.387, 12.451]], "sites_fractional": [["O", 0.1182, 0.9315, 0.3236], ["Nb", 0.404, 0.1824, 0.2424], ["Si", 0.5006, 0.8679, 0.5346], ["O", 0.8832, 0.8997, 0.6986], ["Nb", 0.5731, 0.9866, 0.8755], ["O", 0.3924, 0.322, 0.7754], ["O", 0.8657, 0.3168, 0.1926], ["Nb", 0.8104, 0.9155, 0.2215], ["O", 0.0717, 0.1358, 0.7558], ["O", 0.8042, 0.4908, 0.8188], ["Si", 0.2669, 0.0739, 0.0271], ["O", 0.3307, 0.5071, 0.3763], ["O", 0.9226, 0.8781, 0.9077], ["O", 0.825, 0.0724, 0.2182], ["O", 0.8787, 0.8326, 0.1156], ["Si", 0.0517, 0.6218, 0.8246], ["O", 0.4344, 0.3105, 0.3169], ["O", 0.0239, 0.4877, 0.8358], ["Si", 0.7908, 0.2046, 0.5401], ["O", 0.5457, 0.1242, 0.2142], ["O", 0.0678, 0.6858, 0.3595], ["Nb", 0.5454, 0.1461, 0.0513], ["O", 0.0405, 0.6791, 0.9401], ["O", 0.907, 0.3803, 0.9862], ["O", 0.7854, 0.689, 0.9168], ["O", 0.3204, 0.0641, 0.3234], ["O", 0.4953, 0.43, 0.9308], ["O", 0.7413, 0.3362, 0.5278], ["O", 0.9663, 0.6882, 0.7378], ["O", 0.0938, 0.4623, 0.4523], ["Si", 0.8925, 0.7729, 0.6534], ["Si", 0.2681, 0.8476, 0.6065], ["Si", 0.588, 0.4171, 0.0283], ["O", 0.9067, 0.5912, 0.0842], ["O", 0.6288, 0.6267, 0.7845], ["O", 0.3056, 0.1375, 0.7042], ["O", 0.8963, 0.8706, 0.3379], ["Si", 0.6468, 0.6691, 0.6594], ["O", 0.5966, 0.4577, 0.3717], ["Nb", 0.5793, 0.7431, 0.3171], ["O", 0.4933, 0.1883, 0.567], ["O", 0.8611, 0.5111, 0.4362], ["O", 0.376, 0.9137, 0.5624], ["O", 0.7048, 0.1292, 0.61], ["O", 0.8038, 0.1534, 0.4224], ["Si", 0.2774, 0.6156, 0.712], ["Nb", 0.9559, 0.4405, 0.1225], ["O", 0.9072, 0.1929, 0.6137], ["O", 0.6317, 0.2833, 0.0368], ["Si", 0.8471, 0.948, 0.8122], ["Nb", 0.1748, 0.0606, 0.2571], ["O", 0.1798, 0.8189, 0.514], ["Si", 0.9143, 0.4118, 0.8595], ["Si", 0.5797, 0.0818, 0.6088], ["O", 0.5497, 0.452, 0.146], ["Nb", 0.2504, 0.4595, 0.493], ["O", 0.9852, 0.4825, 0.2656], ["O", 0.1778, 0.0188, 0.114], ["Si", 0.9395, 0.1792, 0.741], ["O", 0.3253, 0.4602, 0.1648], ["O", 0.5524, 0.7654, 0.6165], ["O", 0.2366, 0.2234, 0.2], ["O", 0.1065, 0.4057, 0.0947], ["O", 0.8695, 0.084, 0.8068], ["Si", 0.3857, 0.4266, 0.8546], ["Nb", 0.4454, 0.4731, 0.2592], ["O", 0.6648, 0.8531, 0.2367], ["O", 0.7684, 0.7227, 0.644], ["Nb", 0.3844, 0.2812, 0.6296], ["O", 0.228, 0.5558, 0.6069], ["O", 0.412, 0.2738, 0.0992], ["Si", 0.7194, 0.5762, 0.8769], ["Nb", 0.0464, 0.8102, 0.4198], ["O", 0.2475, 0.2997, 0.5428], ["Nb", 0.2078, 0.0523, 0.772], ["Nb", 0.2547, 0.3402, 0.0711], ["Nb", 0.7045, 0.4878, 0.4694], ["O", 0.4886, 0.874, 0.902], ["O", 0.4087, 0.424, 0.5718], ["O", 0.6413, 0.0237, 0.0271], ["O", 0.4935, 0.8196, 0.4145], ["Nb", 0.9073, 0.7387, 0.9962], ["O", 0.5417, 0.0357, 0.7244], ["O", 0.5777, 0.9788, 0.5274], ["Si", 0.9724, 0.4472, 0.3918], ["O", 0.7187, 0.9255, 0.8375], ["O", 0.4869, 0.6394, 0.2553], ["O", 0.4872, 0.13, 0.9126], ["O", 0.2244, 0.2049, 0.9921], ["Nb", 0.8934, 0.2018, 0.3007], ["O", 0.6832, 0.661, 0.3953], ["O", 0.9506, 0.7805, 0.5396], ["O", 0.2813, 0.4171, 0.9353], ["O", 0.0399, 0.147, 0.2863], ["O", 0.3877, 0.0638, 0.0919], ["O", 0.324, 0.7368, 0.6724], ["O", 0.2532, 0.0078, 0.9157], ["O", 0.1785, 0.6368, 0.7925], ["O", 0.2014, 0.9238, 0.692], ["O", 0.6425, 0.5563, 0.5887], ["O", 0.9219, 0.3003, 0.7916], ["O", 0.9457, 0.3115, 0.3979], ["O", 0.376, 0.5421, 0.7771], ["O", 0.678, 0.5108, 0.9857]]}, "run_times": ["r²SCAN and HSE06 on the channel's crystal in our DFT code (8 atoms): 296 s on 16 vCPUs (Intel Xeon).", "melt and quench of the insulator on the channel with PET-MAD, 10 runs (269 atoms): 855 to 1,498 s each on 16 vCPUs (AMD EPYC, Intel Xeon).", "r²SCAN relaxation of the stack in our DFT code, 10 runs (269 atoms): 431 to 799 s each on 16 vCPUs (AMD EPYC, Intel Xeon).", "melt, quench and vibrations of the glass with PET-MAD, on its energy's gradient, 6 runs (104 atoms): 1,958 to 2,135 s each on 4 vCPUs (Intel Xeon).", "r²SCAN relaxation of the glass in our DFT code, 6 runs (104 atoms): 126 to 1,464 s each on 16 vCPUs (AMD EPYC, Intel Xeon).", "levels of the glass in our DFT code, once with HSE06 and twice with dielectric-dependent PBE0, 6 runs (104 atoms): 241 to 674 s each on 16 vCPUs (AMD EPYC, Intel Xeon)."]}